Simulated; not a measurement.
{"formula": "Zr4SbN2S", "space_group": "P-6m2", "property": "electric field gradients and quadrupole couplings", "method": {"name": "r²SCAN", "program": "dft", "known_error": "In our tests on 74 crystals, 83 quadrupole couplings of various elements lay typically 10% from the measured ones, and within 25% four times in five, though small ones can be far off."}, "notes": ["The gradients are for atoms at rest. Vzz is the tensor's principal value of largest size. A coupling is the size of eQVzz/h, for the isotope's tabulated quadrupole moment Q (Stone, IAEA, INDC(NDS)-0833, 2021). A site's number counts its element's sites in the structure's order.", "Spin–orbit coupling is left out, which can move the gradients at and beside Sb. In our tests it moved some heavy elements' by next to nothing, and Bi's in Bi₂Se₃ by over half.", "At Zr1, Zr2, N and S, a coarser mesh of k-points may change the gradient by up to a quarter, or by 0.04 × 10²¹ V/m² where it is small."], "values": {"sites": {"Zr1": {"Vzz_1e21_V_per_m2": 1.44, "asymmetry": 0.0, "isotope": "91Zr", "quadrupole_coupling_size_MHz": 6.11, "highest_NQR_line_MHz": 1.83}, "Zr2": {"Vzz_1e21_V_per_m2": 2.02, "asymmetry": 0.0, "isotope": "91Zr", "quadrupole_coupling_size_MHz": 8.6, "highest_NQR_line_MHz": 2.58}, "Sb": {"Vzz_1e21_V_per_m2": -12.3, "asymmetry": 0.0, "Vzz_axis": "along c", "isotope": "121Sb", "quadrupole_coupling_size_MHz": 162, "highest_NQR_line_MHz": 48.5}, "N": {"Vzz_1e21_V_per_m2": -0.09, "asymmetry": 0.0, "isotope": "14N", "quadrupole_coupling_size_MHz": 0.042, "highest_NQR_line_MHz": 0.032}, "S": {"Vzz_1e21_V_per_m2": 2.7, "asymmetry": 0.0, "isotope": "33S", "quadrupole_coupling_size_MHz": 4.53, "highest_NQR_line_MHz": 2.26}}}, "structure": {"cell": {"a": 3.447, "c": 12.599}, "sites": [["Zr", "2g", 0, 0, 0.3565], ["Zr", "2h", "1/3", "2/3", 0.1735], ["Sb", "1a", 0, 0, 0], ["N", "2i", "2/3", "1/3", 0.2656], ["S", "1d", "1/3", "2/3", 0.5]], "relaxed_in": "r²SCAN", "starting_structure": "a calculated one from the Open Quantum Materials Database"}, "ground_state": {"method": "r²SCAN", "program": "dft", "energy_above_hull_meV_per_atom": 110, "magnetic_order": "none"}, "notes_on_the_results": {"notes": ["By Löwdin's projections, Sb's p orbital along the axis of Vzz holds 1.32 electrons, and the two across it 1.17 each on average. These counts move charge from anions to cations, so they compare only between sites with like neighbours, and to about 0.03 electron. In our tests an imbalance of under 0.2 electron followed the gradient poorly."]}, "run_times": {"this_property": ["r²SCAN single point with electric field gradients (8 atoms, 4,032 k-points): 13 s on 16 vCPUs (AMD EPYC).", "r²SCAN single point with electric field gradients (8 atoms, 1,620 k-points): 41 s on 4 vCPUs (Intel Xeon).", "r²SCAN single point (8 atoms, 784 k-points): 15 s on 4 vCPUs (AMD EPYC).", "Together these used 7.2 vCPU-minutes."]}}